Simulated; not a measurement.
{"formula": "RbAcSiO4", "space_group": "P2_1/m", "property": "electric field gradients and quadrupole couplings", "method": {"name": "r²SCAN", "program": "dft", "known_error": "In our tests on 74 crystals, 83 quadrupole couplings of various elements lay typically 10% from the measured ones, and within 25% four times in five, though small ones can be far off."}, "notes": ["The gradients are for atoms at rest. Vzz is the tensor's principal value of largest size. A coupling is the size of eQVzz/h, for the isotope's tabulated quadrupole moment Q (Stone, IAEA, INDC(NDS)-0833, 2021). A site's number counts its element's sites in the structure's order.", "We haven't compared a gradient at Ac with measurement, so the known error doesn't cover it.", "The values leave out spin–orbit coupling.", "The remaining notes are on the crystal's structure and ground state.", "The gap in r²SCAN is typically 20 to 30% too narrow, by our tests."], "structure": {"cell": {"a": 6.092, "b": 5.642, "c": 7.731, "beta": 103.39}, "sites": [["Rb", "2e", 0.2221, 0.25, 0.4374], ["Ac", "2e", 0.26, 0.25, 0.941], ["Si", "2e", 0.7298, 0.25, 0.8241], ["O", "2e", 0.8829, 0.25, 0.0313], ["O", "2e", 0.904, 0.25, 0.694], ["O", "4f", 0.4382, 0.5204, 0.1954]], "relaxed_in": "r²SCAN", "starting_structure": "a calculated one from the Alexandria database"}, "values": {"sites": {"Rb": {"Vzz_1e21_V_per_m2": 4.34, "asymmetry": 0.29, "Vzz_axis": "at 83° to its shortest bond (to O)", "isotope": "87Rb", "quadrupole_coupling_size_MHz": 14.0, "highest_NQR_line_MHz": 7.11}, "Ac": {"Vzz_1e21_V_per_m2": -26.7, "asymmetry": 0.41}, "Si": {"Vzz_1e21_V_per_m2": -1.94, "asymmetry": 0.4}, "O1": {"Vzz_1e21_V_per_m2": 3.1, "asymmetry": 0.75, "isotope": "17O", "quadrupole_coupling_size_MHz": 1.92, "highest_NQR_line_MHz": 0.529}, "O2": {"Vzz_1e21_V_per_m2": 3.79, "asymmetry": 0.2, "isotope": "17O", "quadrupole_coupling_size_MHz": 2.35, "highest_NQR_line_MHz": 0.699}, "O3": {"Vzz_1e21_V_per_m2": 3.09, "asymmetry": 0.07, "isotope": "17O", "quadrupole_coupling_size_MHz": 1.91, "highest_NQR_line_MHz": 0.573}}}, "ground_state": {"method": "r²SCAN", "program": "dft", "energy_above_hull_meV_per_atom": 29, "magnetic_order": "none"}, "run_times": {"this_property": ["r²SCAN single point with electric field gradients (14 atoms, 160 k-points): 8 s on 16 vCPUs (Intel Xeon)."]}}